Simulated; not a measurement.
{"formula": "Sc6TeSe5", "space_group": "C2/m", "property": "orbital make-up of the electronic states", "method": {"name": "r²SCAN, with Löwdin's projections of the states", "program": "our DFT code", "known_error": "In our tests on 61 crystals, our DFT code and VASP agreed within 0.05 eV on a centre and 1 point on a share nine times in ten, but another choice of orbitals often changes a share by 10 to 60% of itself, and typically moves a centre by 0.1 eV, or by 0.3 for an early metal's d and 0.7 for a metal's p."}, "notes": ["Our DFT code projects the states on free atoms' orbitals, made orthogonal by Löwdin's method, and our own script averages over energy, so counts and shares are approximate.", "A shell's centre is the mean energy of the middle 80% of its filled states, over all its element's atoms, and its marks are the means around their 10% and 90% points. Its count includes its share of the bonds, so a formally empty shell has one too.", "Energies are from the Fermi level, and states are counted down to −17 eV. A shell may have gaps between its marks, so its centre is a mean and needn't be a level. Weight in a distant band can pull a mark far out, and the centre too.", "Densities of states are of both spins, and are converged to about 5%, except beside narrow peaks and in dips. Those at the Fermi level are averaged over about 0.1 eV, so beside a steep edge they take in its tail.", "The rest of the states lies in shells that aren't named, such as most elements' outer s, or in no orbital, as between the atoms. Most metals' empty p shells aren't projected on, so their neighbours' counts and shares take in part of that weight.", "The d shell of Sc is wide enough to take in part of the neighbours' states, so its weight in the filled states and at the Fermi level can be too high.", "These states are calculated without spin–orbit coupling, which would split Se 4p and Te 5p."], "structure": {"cell": {"a": 6.782, "b": 11.763, "c": 6.777, "beta": 109.58}, "sites": [["Sc", "4i", 0.2629, 0, 0.7359], ["Sc", "8j", 0.2328, 0.3257, 0.7257], ["Te", "2a", 0, 0, 0], ["Se", "2d", 0, 0.5, 0.5], ["Se", "4g", 0, 0.3313, 0], ["Se", "4h", 0, 0.1589, 0.5]], "relaxed_in": "r²SCAN", "starting_structure": "a calculated one from the Alexandria database"}, "values": {"filled_shells": {"Sc 3d": {"electrons_per_atom": 2.0, "centre_eV": -3.13, "lower_mark_eV": null, "upper_mark_eV": -0.2}, "Te 5s": {"electrons_per_atom": 1.7, "centre_eV": -12.9, "lower_mark_eV": -13.0, "upper_mark_eV": -12.1}, "Te 5p": {"electrons_per_atom": 4.7, "centre_eV": -4.38, "lower_mark_eV": -6.4, "upper_mark_eV": -3.3}, "Se 4p": {"electrons_per_atom": 4.7, "centre_eV": -5.29, "lower_mark_eV": -6.7, "upper_mark_eV": -4.0}}, "states_at_the_fermi_level_per_eV_per_atom": 0.57, "mean_states_per_eV_per_atom_in_ranges_from_the_fermi_level": {"−1.5 to 0 eV": 0.32, "−0.3 to 0 eV": 0.49, "0 to 0.3 eV": 0.67, "0 to 1.5 eV": 1.36}, "shares_at_the_fermi_level_percent": {"Sc 3d": 88, "Se 4p": 4, "Te 5p": 1, "the rest": 7}, "states_at_the_fermi_level_per_eV_per_atom_of_its_element": {"Sc 3d": 1.01, "Te 5s": 0.005, "Te 5p": 0.074, "Se 4p": 0.053}}, "ground_state": {"method": "r²SCAN", "program": "our DFT code", "energy_above_hull_meV_per_atom": 56, "magnetic_order": "none"}, "notes_on_the_results": {"notes": ["Part of Sc 3d lies far down, among the s bands, which pull its lower mark down to −8.7 eV, so that isn't given as a value.", "Within 1.5 eV of the Fermi level the density of states, per eV and atom and averaged over about 0.1 eV, is highest (2.73) at the upper end of that range. Within 1.5 eV of the Fermi level it is lowest (0.100) at the lower end of that range."]}, "run_times": {"this_property": ["Our DFT code, r²SCAN single point with density of states (12 atoms, 294 k-points, 1,584-point k-mesh for the density of states): 51 s on 16 vCPUs (AMD EPYC)."]}}